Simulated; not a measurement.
{"material": "amorphous MgO on AlGaAs₂", "family": "amorphous insulators on silicon, germanium and other cubic channels", "design": {"channel": "AlGaAs2", "host": "Mg", "guest": null, "share": 0.1, "nitrogen": 0}, "what": "one periodic stack of amorphous MgO and AlGaAs₂(001), with two interfaces", "formula": "Al24Ga24Mg83As40O95", "method": "A stack is periodic, with two abrupt interfaces on AlGaAs₂(001), and has no native oxide, interlayer, hydrogen or fixed charge. Both of the channel's faces end in Al and Ga. The insulator has just enough extra anions to take the electrons of the faces' cut bonds. The channel is an unstrained, ordered cell of eight atoms, and not a random alloy. The insulator was melted and quenched between the faces by the learned potential PET-MAD, with every mass set to 25 u, under restraints that keep the channel whole, its back bonds free of anions, the anions apart and the film unpolarised. Then r²SCAN relaxed it for up to about eight steps at one k-point, with the channel's inner planes held, and lined up the two sides by the potentials at their atoms. The insulator's edges are medians over 6 cells of the glass alone, which PET-MAD quenched and r²SCAN relaxed. They are from PBE0 with 1/ε∞ of exact exchange, in one snapshot of PET-MAD's zero-point and 300 K vibrations. The channel's edges are HSE06's at r²SCAN's lattice, with the valence edge raised as spin–orbit coupling raises r²SCAN's. The code is our DFT code, but for the channel's lattice and spin–orbit shift and the glass's ε∞, which are VASP's.", "check_against_measurements": {"summary": "This method failed its check, against internal photoemission from one group on 12 channels and photoemission from seven groups on silicon. Between channels, a change in the insulator's conduction edge over the channel's valence edge was 0.68 eV off (root mean square), where 0.5 was allowed and predicting no change gives 0.70. A change of insulator was 0.69 eV off for electrons, against 0.64, and 0.87 for holes, against 0.92. Without silica, both were about twice as far off as predicting no change. Against internal photoemission, the conduction edges of insulators other than silica lay 0.5 eV too low on silicon, on average, and 0.5 eV too high on germanium. Barriers for holes were 0.7 eV too high on average, and Al₂O₃'s and HfO₂'s on silicon 0.9 to 2.3 eV too high. Nine of the alloy channels weren't compared, SiGe among them. The channel's gap, which the barrier for electrons subtracts, is unchecked, as are the density, the permittivity and the bonds.", "properties": {}}, "caveats": ["The potential feels no long-range field, and it sets where the ions near the interface end up, and so the interface's dipole. Melting eight pairs again in r²SCAN moved their mean barriers by up to 0.7 eV, and the standard errors leave that out.", "A stack has a gap if r²SCAN gives it over 0.3 eV at its one k-point. The others are averaged in, and the mean is unsound if they are the majority.", "By our own rule, a cell is partly crystallised if its cations' strongest Bragg peak is over half a perfect crystal's. Glassy ones have 0.15 to 0.4 of it, and some lie between.", "The hybrid's gaps of these glasses can miss those of real films by about 2 eV either way. Silica's is 9.9 eV against a measured 8.9 (Afanas'ev and Stesmans, 2000)."], "this_stack": {"electron_barrier_ev": 1.127, "hole_barrier_ev": 2.797, "r2scan_gap_at_one_k_point_ev": 2.187}, "mean_of_all_stacks": {"electron_barrier_ev": 0.803, "hole_barrier_ev": 3.122, "percent_with_a_gap": 100.0}, "partly_crystallised": false, "strongest_bragg_peak_of_the_cations": 0.182, "mean_atom_of_the_channel_faces": {"bonds_to_insulator_anions": 2.0, "bonds_to_insulator_cations": 0.5, "bonds_along_the_face": 0.0, "share_with_under_four_bonds": 0.0}, "largest_force_left_ev_angstrom": 0.027, "quench_ps": 14.1, "structure_from_learned_potential": {"lattice_angstrom": [[11.347, 0.0, 0.0], [0.0, 11.347, 0.0], [0.0, 0.0, 32.484]], "sites_fractional": [["Al", 0.0232, 0.0326, 0.4432], ["Ga", 0.2368, 0.2438, 0.4362], ["Al", 0.9895, 0.4657, 0.4466], ["Ga", 0.2635, 0.7625, 0.4348], ["Al", 0.4665, 0.9713, 0.442], ["Ga", 0.771, 0.273, 0.4316], ["Al", 0.525, 0.5667, 0.4444], ["Ga", 0.7373, 0.7597, 0.4279], ["As", 0.1206, 0.3785, 0.3932], ["As", 0.373, 0.1212, 0.396], ["As", 0.1225, 0.8845, 0.3967], ["As", 0.3784, 0.6282, 0.3917], ["As", 0.6187, 0.3943, 0.3992], ["As", 0.8802, 0.1236, 0.3937], ["As", 0.6111, 0.8873, 0.3896], ["As", 0.8871, 0.6246, 0.3995], ["Al", 0.0012, 0.2507, 0.3489], ["Ga", 0.2502, 0.0007, 0.3499], ["Al", 0.003, 0.7517, 0.3519], ["Ga", 0.251, 0.5005, 0.3496], ["Al", 0.5014, 0.2544, 0.3529], ["Ga", 0.7503, 0.0025, 0.3487], ["Al", 0.4993, 0.7517, 0.3474], ["Ga", 0.7528, 0.5045, 0.3521], ["As", 0.1246, 0.125, 0.3057], ["As", 0.3754, 0.375, 0.3057], ["As", 0.1246, 0.625, 0.3057], ["As", 0.3754, 0.875, 0.3057], ["As", 0.6246, 0.125, 0.3057], ["As", 0.8754, 0.375, 0.3057], ["As", 0.6246, 0.625, 0.3057], ["As", 0.8754, 0.875, 0.3057], ["Al", 0.0, 0.0, 0.262], ["Ga", 0.25, 0.25, 0.262], ["Al", 0.0, 0.5, 0.262], ["Ga", 0.25, 0.75, 0.262], ["Al", 0.5, 0.0, 0.262], ["Ga", 0.75, 0.25, 0.262], ["Al", 0.5, 0.5, 0.262], ["Ga", 0.75, 0.75, 0.262], ["As", 0.1246, 0.375, 0.2183], ["As", 0.3754, 0.125, 0.2183], ["As", 0.1246, 0.875, 0.2183], ["As", 0.3754, 0.625, 0.2183], ["As", 0.6246, 0.375, 0.2183], ["As", 0.8754, 0.125, 0.2183], ["As", 0.6246, 0.875, 0.2183], ["As", 0.8754, 0.625, 0.2183], ["Al", 0.0, 0.25, 0.1747], ["Ga", 0.25, 0.0, 0.1747], ["Al", 0.0, 0.75, 0.1747], ["Ga", 0.25, 0.5, 0.1747], ["Al", 0.5, 0.25, 0.1747], ["Ga", 0.75, 0.0, 0.1747], ["Al", 0.5, 0.75, 0.1747], ["Ga", 0.75, 0.5, 0.1747], ["As", 0.1246, 0.125, 0.131], ["As", 0.3754, 0.375, 0.131], ["As", 0.1246, 0.625, 0.131], ["As", 0.3754, 0.875, 0.131], ["As", 0.6246, 0.125, 0.131], ["As", 0.8754, 0.375, 0.131], ["As", 0.6246, 0.625, 0.131], ["As", 0.8754, 0.875, 0.131], ["Al", 0.0043, 0.0025, 0.0866], ["Ga", 0.2489, 0.2494, 0.0877], ["Al", 0.9955, 0.5076, 0.0885], ["Ga", 0.2489, 0.7501, 0.0876], ["Al", 0.4981, 0.0043, 0.0879], ["Ga", 0.7529, 0.2476, 0.0863], ["Al", 0.4996, 0.5047, 0.0865], ["Ga", 0.7556, 0.7463, 0.0878], ["As", 0.1236, 0.3863, 0.0477], ["As", 0.3763, 0.13, 0.0434], ["As", 0.1325, 0.8786, 0.0433], ["As", 0.3828, 0.643, 0.0409], ["As", 0.6254, 0.3761, 0.0442], ["As", 0.8979, 0.1401, 0.0401], ["As", 0.6365, 0.8842, 0.0466], ["As", 0.8894, 0.6372, 0.0405], ["Al", 0.998, 0.3036, 0.9947], ["Ga", 0.2697, 0.9894, 0.9989], ["Al", 0.0038, 0.791, 0.9921], ["Ga", 0.2609, 0.4986, 0.0061], ["Al", 0.4782, 0.2804, 0.0002], ["Ga", 0.7843, 0.9924, 0.0053], ["Al", 0.4934, 0.7956, 0.9999], ["Ga", 0.7673, 0.4895, 0.0059], ["O", 0.73, 0.2313, 0.6112], ["O", 0.6318, 0.7991, 0.6239], ["Mg", 0.3366, 0.3157, 0.7697], ["O", 0.5555, 0.4747, 0.7596], ["Mg", 0.6548, 0.5675, 0.725], ["O", 0.8965, 0.2374, 0.545], ["O", 0.2032, 0.5066, 0.9516], ["O", 0.5661, 0.7576, 0.9547], ["O", 0.0912, 0.4752, 0.5938], ["O", 0.2367, 0.1863, 0.7938], ["O", 0.1508, 0.9278, 0.5587], ["O", 0.7646, 0.862, 0.4731], ["Mg", 0.1098, 0.6348, 0.7443], ["Mg", 0.9779, 0.5292, 0.6351], ["Mg", 0.6145, 0.3172, 0.7459], ["O", 0.0729, 0.8147, 0.6315], ["O", 0.0755, 0.7524, 0.9466], ["O", 0.3811, 0.8554, 0.4607], ["Mg", 0.0243, 0.2804, 0.5056], ["O", 0.7075, 0.2049, 0.4779], ["Mg", 0.1629, 0.1505, 0.6618], ["Mg", 0.7431, 0.7377, 0.9653], ["O", 0.353, 0.5528, 0.6486], ["Mg", 0.2623, 0.5489, 0.5927], ["Mg", 0.6759, 0.391, 0.8492], ["O", 0.2638, 0.2572, 0.6285], ["O", 0.4419, 0.5677, 0.4896], ["O", 0.5271, 0.7829, 0.8682], ["Mg", 0.4844, 0.7399, 0.5927], ["O", 0.0908, 0.2846, 0.9506], ["O", 0.8814, 0.3641, 0.464], ["Mg", 0.0152, 0.9681, 0.7355], ["Mg", 0.1211, 0.0556, 0.5213], ["O", 0.5348, 0.0429, 0.4824], ["O", 0.5603, 0.5806, 0.5821], ["Mg", 0.0593, 0.802, 0.8089], ["Mg", 0.5644, 0.9491, 0.8506], ["O", 0.4934, 0.0233, 0.9007], ["Mg", 0.1305, 0.2236, 0.7453], ["O", 0.2791, 0.5851, 0.8694], ["Mg", 0.4654, 0.1997, 0.8958], ["O", 0.9226, 0.1621, 0.8199], ["Mg", 0.5196, 0.0081, 0.5455], ["O", 0.8636, 0.6541, 0.6268], ["Mg", 0.0037, 0.7483, 0.6813], ["Mg", 0.654, 0.7671, 0.5092], ["Mg", 0.818, 0.8212, 0.8446], ["O", 0.5209, 0.0539, 0.6078], ["O", 0.8729, 0.3805, 0.9784], ["Mg", 0.5686, 0.243, 0.5827], ["Mg", 0.2681, 0.339, 0.9436], ["O", 0.7049, 0.2491, 0.7], ["O", 0.7796, 0.7572, 0.5504], ["O", 0.8251, 0.5617, 0.7368], ["O", 0.6558, 0.0069, 0.6789], ["O", 0.8375, 0.4716, 0.5587], ["O", 0.2237, 0.013, 0.6313], ["Mg", 0.0868, 0.1267, 0.9254], ["O", 0.4301, 0.1701, 0.5481], ["Mg", 0.8658, 0.565, 0.7949], ["O", 0.7845, 0.7645, 0.9058], ["O", 0.7039, 0.1828, 0.7803], ["Mg", 0.2378, 0.8455, 0.6084], ["O", 0.7206, 0.5664, 0.9574], ["Mg", 0.5448, 0.1746, 0.8069], ["O", 0.7175, 0.0443, 0.9555], ["Mg", 0.4086, 0.5617, 0.7691], ["Mg", 0.2346, 0.5009, 0.6901], ["O", 0.574, 0.7193, 0.7113], ["Mg", 0.2234, 0.6564, 0.9211], ["O", 0.2281, 0.8517, 0.8144], ["O", 0.8454, 0.806, 0.6969], ["O", 0.5362, 0.2894, 0.8505], ["O", 0.5811, 0.5364, 0.864], ["Mg", 0.5334, 0.8402, 0.7533], ["Mg", 0.5127, 0.4946, 0.633], ["O", 0.0968, 0.8048, 0.7359], ["O", 0.9546, 0.5459, 0.9033], ["Mg", 0.4931, 0.4812, 0.539], ["O", 0.7412, 0.9725, 0.8577], ["Mg", 0.3469, 0.7434, 0.8472], ["O", 0.0054, 0.7105, 0.5399], ["O", 0.0156, 0.1785, 0.6306], ["O", 0.2305, 0.6875, 0.4849], ["Mg", 0.5354, 0.9226, 0.6496], ["O", 0.8861, 0.3897, 0.6539], ["Mg", 0.9056, 0.2169, 0.6809], ["Mg", 0.4112, 0.4405, 0.8578], ["O", 0.2554, 0.3416, 0.7157], ["Mg", 0.1997, 0.2417, 0.8501], ["Mg", 0.8168, 0.1097, 0.5768], ["Mg", 0.7893, 0.0407, 0.8044], ["O", 0.1117, 0.1514, 0.4634], ["O", 0.4168, 0.9198, 0.9796], ["O", 0.0863, 0.3691, 0.8589], ["Mg", 0.3048, 0.2805, 0.5342], ["Mg", 0.2997, 0.9653, 0.6827], ["Mg", 0.2676, 0.5005, 0.4931], ["Mg", 0.7169, 0.8873, 0.5828], ["O", 0.6548, 0.5289, 0.6652], ["O", 0.638, 0.6613, 0.4601], ["O", 0.4094, 0.1099, 0.6818], ["Mg", 0.2798, 0.7989, 0.7597], ["O", 0.5165, 0.8266, 0.5399], ["O", 0.9964, 0.8484, 0.8681], ["Mg", 0.1606, 0.77, 0.5329], ["O", 0.2876, 0.6324, 0.7303], ["Mg", 0.5911, 0.153, 0.6573], ["Mg", 0.4108, 0.0753, 0.7438], ["O", 0.4513, 0.0293, 0.8106], ["O", 0.5964, 0.3453, 0.5332], ["Mg", 0.5894, 0.6677, 0.8228], ["O", 0.4456, 0.7186, 0.7923], ["Mg", 0.9286, 0.4536, 0.71], ["O", 0.3171, 0.4504, 0.8042], ["Mg", 0.1529, 0.901, 0.9062], ["Mg", 0.6148, 0.6639, 0.9047], ["Mg", 0.8589, 0.266, 0.7762], ["O", 0.4739, 0.2289, 0.7556], ["Mg", 0.3752, 0.281, 0.6739], ["O", 0.6768, 0.9365, 0.7674], ["O", 0.8224, 0.4048, 0.8127], ["Mg", 0.706, 0.365, 0.656], ["O", 0.8728, 0.9544, 0.6064], ["Mg", 0.1237, 0.2945, 0.5968], ["Mg", 0.4449, 0.8609, 0.9172], ["O", 0.9268, 0.0812, 0.9107], ["O", 0.2919, 0.805, 0.9033], ["O", 0.9754, 0.2996, 0.7329], ["Mg", 0.7139, 0.0807, 0.7282], ["O", 0.1509, 0.0723, 0.7155], ["Mg", 0.9396, 0.7747, 0.5931], ["Mg", 0.055, 0.9896, 0.6106], ["Mg", 0.9967, 0.5372, 0.5433], ["O", 0.7572, 0.7037, 0.8067], ["O", 0.3827, 0.9066, 0.7317], ["Mg", 0.1667, 0.5106, 0.8308], ["Mg", 0.4093, 0.6967, 0.6851], ["Mg", 0.356, 0.1149, 0.6089], ["O", 0.0737, 0.4629, 0.493], ["Mg", 0.8233, 0.4639, 0.9252], ["O", 0.3244, 0.4459, 0.5505], ["Mg", 0.7228, 0.7035, 0.6645], ["Mg", 0.391, 0.7368, 0.5098], ["O", 0.3631, 0.3758, 0.9909], ["Mg", 0.2753, 0.0214, 0.8222], ["Mg", 0.7906, 0.1819, 0.9243], ["O", 0.2987, 0.7144, 0.5692], ["O", 0.9896, 0.9685, 0.4905], ["Mg", 0.9021, 0.8241, 0.5086], ["O", 0.1477, 0.2168, 0.5437], ["O", 0.322, 0.2987, 0.8903], ["O", 0.0487, 0.617, 0.8002], ["O", 0.7887, 0.3249, 0.8933], ["Mg", 0.9544, 0.7119, 0.9047], ["Mg", 0.5439, 0.0476, 0.9569], ["O", 0.5219, 0.3189, 0.6393], ["O", 0.8844, 0.0606, 0.7092], ["Mg", 0.9872, 0.0326, 0.8524], ["O", 0.1799, 0.0137, 0.954], ["O", 0.6992, 0.0215, 0.5457], ["Mg", 0.0758, 0.4382, 0.9144], ["Mg", 0.5349, 0.2188, 0.4956], ["Mg", 0.8162, 0.9531, 0.6671], ["Mg", 0.8692, 0.3317, 0.5954], ["Mg", 0.8128, 0.9441, 0.9146], ["Mg", 0.921, 0.3148, 0.8518], ["O", 0.1548, 0.0706, 0.8694], ["O", 0.9229, 0.9107, 0.7911], ["O", 0.385, 0.8282, 0.6455], ["O", 0.3176, 0.3258, 0.4759], ["Mg", 0.7428, 0.6057, 0.5821], ["O", 0.8678, 0.8635, 0.9792], ["Mg", 0.714, 0.0314, 0.486], ["O", 0.0613, 0.5649, 0.6906], ["Mg", 0.7972, 0.8118, 0.7557], ["Mg", 0.7698, 0.34, 0.5179], ["O", 0.5186, 0.2152, 0.9547]]}, "structure_after_r2scan": {"lattice_angstrom": [[11.347, 0.0, 0.0], [0.0, 11.347, 0.0], [0.0, 0.0, 32.484]], "sites_fractional": [["Al", 0.0145, 0.0204, 0.4407], ["Ga", 0.2338, 0.2258, 0.4363], ["Al", 0.9807, 0.4523, 0.4453], ["Ga", 0.2534, 0.7511, 0.4324], ["Al", 0.4561, 0.9585, 0.4405], ["Ga", 0.7605, 0.2609, 0.4297], ["Al", 0.5149, 0.5541, 0.4422], ["Ga", 0.7279, 0.7493, 0.4272], ["As", 0.1214, 0.3704, 0.3943], ["As", 0.3699, 0.1122, 0.3942], ["As", 0.1176, 0.8773, 0.3949], ["As", 0.3729, 0.622, 0.3899], ["As", 0.6142, 0.3878, 0.3974], ["As", 0.8755, 0.1178, 0.392], ["As", 0.6071, 0.8809, 0.3889], ["As", 0.8819, 0.6181, 0.4], ["Al", 0.999, 0.2474, 0.3492], ["Ga", 0.2457, 0.9954, 0.349], ["Al", 0.9974, 0.746, 0.3515], ["Ga", 0.2461, 0.4947, 0.3491], ["Al", 0.4976, 0.2496, 0.3523], ["Ga", 0.7462, 0.998, 0.3484], ["Al", 0.4949, 0.7471, 0.3468], ["Ga", 0.7493, 0.5009, 0.3518], ["As", 0.1246, 0.125, 0.3057], ["As", 0.3754, 0.375, 0.3057], ["As", 0.1246, 0.625, 0.3057], ["As", 0.3754, 0.875, 0.3057], ["As", 0.6246, 0.125, 0.3057], ["As", 0.8754, 0.375, 0.3057], ["As", 0.6246, 0.625, 0.3057], ["As", 0.8754, 0.875, 0.3057], ["Al", 0.0, 0.0, 0.262], ["Ga", 0.25, 0.25, 0.262], ["Al", 0.0, 0.5, 0.262], ["Ga", 0.25, 0.75, 0.262], ["Al", 0.5, 0.0, 0.262], ["Ga", 0.75, 0.25, 0.262], ["Al", 0.5, 0.5, 0.262], ["Ga", 0.75, 0.75, 0.262], ["As", 0.1246, 0.375, 0.2183], ["As", 0.3754, 0.125, 0.2183], ["As", 0.1246, 0.875, 0.2183], ["As", 0.3754, 0.625, 0.2183], ["As", 0.6246, 0.375, 0.2183], ["As", 0.8754, 0.125, 0.2183], ["As", 0.6246, 0.875, 0.2183], ["As", 0.8754, 0.625, 0.2183], ["Al", 0.0, 0.25, 0.1747], ["Ga", 0.25, 0.0, 0.1747], ["Al", 0.0, 0.75, 0.1747], ["Ga", 0.25, 0.5, 0.1747], ["Al", 0.5, 0.25, 0.1747], ["Ga", 0.75, 0.0, 0.1747], ["Al", 0.5, 0.75, 0.1747], ["Ga", 0.75, 0.5, 0.1747], ["As", 0.1246, 0.125, 0.131], ["As", 0.3754, 0.375, 0.131], ["As", 0.1246, 0.625, 0.131], ["As", 0.3754, 0.875, 0.131], ["As", 0.6246, 0.125, 0.131], ["As", 0.8754, 0.375, 0.131], ["As", 0.6246, 0.625, 0.131], ["As", 0.8754, 0.875, 0.131], ["Al", 0.005, 0.0005, 0.0861], ["Ga", 0.2507, 0.2474, 0.0873], ["Al", 0.9988, 0.5035, 0.0877], ["Ga", 0.2501, 0.7474, 0.0876], ["Al", 0.4986, 0.003, 0.0875], ["Ga", 0.7554, 0.2442, 0.0858], ["Al", 0.5019, 0.5002, 0.0864], ["Ga", 0.7564, 0.7448, 0.0879], ["As", 0.126, 0.3809, 0.0464], ["As", 0.375, 0.125, 0.0422], ["As", 0.1301, 0.8723, 0.0433], ["As", 0.3816, 0.6347, 0.0415], ["As", 0.6235, 0.3681, 0.0436], ["As", 0.8981, 0.1352, 0.0391], ["As", 0.6344, 0.8793, 0.0469], ["As", 0.8863, 0.6311, 0.0404], ["Al", 0.0024, 0.2982, 0.9927], ["Ga", 0.2679, 0.9801, 0.9984], ["Al", 0.9985, 0.7818, 0.993], ["Ga", 0.2653, 0.4894, 0.0042], ["Al", 0.4789, 0.2718, 0.9978], ["Ga", 0.7835, 0.984, 0.0054], ["Al", 0.4921, 0.7836, 0.0014], ["Ga", 0.7657, 0.4803, 0.0052], ["O", 0.7116, 0.2168, 0.6066], ["O", 0.6178, 0.7679, 0.6219], ["Mg", 0.3499, 0.3142, 0.7652], ["O", 0.5073, 0.4342, 0.7494], ["Mg", 0.6208, 0.5381, 0.7222], ["O", 0.8801, 0.2208, 0.5428], ["O", 0.2093, 0.5009, 0.9498], ["O", 0.5632, 0.7391, 0.9568], ["O", 0.0688, 0.4517, 0.5909], ["O", 0.2393, 0.1683, 0.7902], ["O", 0.1312, 0.9074, 0.5558], ["O", 0.749, 0.8521, 0.4722], ["Mg", 0.0885, 0.6242, 0.74], ["Mg", 0.9613, 0.5067, 0.6337], ["Mg", 0.5987, 0.2848, 0.7427], ["O", 0.0535, 0.7898, 0.6272], ["O", 0.0692, 0.7455, 0.947], ["O", 0.3699, 0.8425, 0.4583], ["Mg", 0.0081, 0.2644, 0.5034], ["O", 0.6886, 0.1927, 0.4739], ["Mg", 0.1508, 0.1248, 0.6605], ["Mg", 0.7403, 0.7241, 0.9654], ["O", 0.3317, 0.5272, 0.6468], ["Mg", 0.2409, 0.527, 0.5908], ["Mg", 0.6733, 0.3635, 0.8511], ["O", 0.2407, 0.237, 0.6246], ["O", 0.4274, 0.5519, 0.4863], ["O", 0.5334, 0.7605, 0.8717], ["Mg", 0.4661, 0.7186, 0.5903], ["O", 0.0935, 0.273, 0.9497], ["O", 0.873, 0.349, 0.4614], ["Mg", 0.0054, 0.9537, 0.7354], ["Mg", 0.1052, 0.0381, 0.5198], ["O", 0.5166, 0.0305, 0.482], ["O", 0.5399, 0.5604, 0.5794], ["Mg", 0.0404, 0.7807, 0.811], ["Mg", 0.5621, 0.9276, 0.8546], ["O", 0.4938, 0.0016, 0.904], ["Mg", 0.1219, 0.2155, 0.745], ["O", 0.1993, 0.5894, 0.869], ["Mg", 0.4615, 0.173, 0.8946], ["O", 0.9155, 0.1435, 0.8189], ["Mg", 0.5033, 0.991, 0.5449], ["O", 0.8465, 0.6292, 0.6237], ["Mg", 0.9843, 0.7313, 0.6776], ["Mg", 0.6388, 0.7549, 0.5074], ["Mg", 0.8033, 0.8, 0.8458], ["O", 0.5018, 0.0157, 0.6073], ["O", 0.8736, 0.3733, 0.98], ["Mg", 0.5531, 0.2292, 0.5798], ["Mg", 0.2632, 0.3277, 0.942], ["O", 0.6866, 0.2206, 0.696], ["O", 0.7626, 0.7422, 0.5487], ["O", 0.7884, 0.5188, 0.7361], ["O", 0.6386, 0.981, 0.6773], ["O", 0.8144, 0.4558, 0.554], ["O", 0.206, 0.9867, 0.6294], ["Mg", 0.0855, 0.1169, 0.9247], ["O", 0.4135, 0.1513, 0.55], ["Mg", 0.8435, 0.5426, 0.7926], ["O", 0.7824, 0.7486, 0.9066], ["O", 0.6948, 0.1611, 0.7777], ["Mg", 0.219, 0.8222, 0.6056], ["O", 0.7193, 0.5509, 0.9554], ["Mg", 0.532, 0.1362, 0.8033], ["O", 0.7152, 0.0294, 0.9555], ["Mg", 0.3907, 0.5535, 0.7679], ["Mg", 0.2145, 0.4822, 0.6896], ["O", 0.5402, 0.6931, 0.7137], ["Mg", 0.211, 0.6572, 0.9242], ["O", 0.2064, 0.8351, 0.8111], ["O", 0.8237, 0.7759, 0.6958], ["O", 0.534, 0.2585, 0.847], ["O", 0.5703, 0.5092, 0.8633], ["Mg", 0.5097, 0.8285, 0.755], ["Mg", 0.4935, 0.4736, 0.63], ["O", 0.0826, 0.7921, 0.7279], ["O", 0.9493, 0.5313, 0.9009], ["Mg", 0.4752, 0.464, 0.5358], ["O", 0.7385, 0.9562, 0.8579], ["Mg", 0.3134, 0.7263, 0.8453], ["O", 0.9864, 0.6913, 0.5362], ["O", 0.9993, 0.1467, 0.6299], ["O", 0.2161, 0.6732, 0.4815], ["Mg", 0.5246, 0.8876, 0.6491], ["O", 0.8688, 0.366, 0.6512], ["Mg", 0.8887, 0.1915, 0.6793], ["Mg", 0.4226, 0.3978, 0.8533], ["O", 0.2453, 0.3265, 0.7147], ["Mg", 0.199, 0.2264, 0.8466], ["Mg", 0.802, 0.092, 0.5762], ["Mg", 0.7819, 0.0203, 0.8033], ["O", 0.1051, 0.1364, 0.4607], ["O", 0.4124, 0.9043, 0.9809], ["O", 0.083, 0.3522, 0.8529], ["Mg", 0.288, 0.2625, 0.5365], ["Mg", 0.2942, 0.9373, 0.6775], ["Mg", 0.2523, 0.4865, 0.4917], ["Mg", 0.6962, 0.8702, 0.5821], ["O", 0.6345, 0.5063, 0.6621], ["O", 0.6264, 0.6502, 0.4578], ["O", 0.3799, 0.0974, 0.676], ["Mg", 0.2505, 0.7913, 0.755], ["O", 0.5, 0.8083, 0.5382], ["O", 0.9867, 0.8355, 0.868], ["Mg", 0.1418, 0.7504, 0.53], ["O", 0.2656, 0.6165, 0.7293], ["Mg", 0.5634, 0.1248, 0.6567], ["Mg", 0.3412, 0.0766, 0.7385], ["O", 0.4411, 0.9984, 0.8184], ["O", 0.5761, 0.3278, 0.5298], ["Mg", 0.5748, 0.6537, 0.8261], ["O", 0.4285, 0.6994, 0.7961], ["Mg", 0.9063, 0.4294, 0.7082], ["O", 0.3113, 0.4377, 0.8059], ["Mg", 0.1481, 0.8919, 0.9063], ["Mg", 0.6132, 0.6358, 0.9074], ["Mg", 0.8469, 0.2478, 0.7765], ["O", 0.4613, 0.1908, 0.7526], ["Mg", 0.3537, 0.2704, 0.6682], ["O", 0.6617, 0.917, 0.7671], ["O", 0.8127, 0.3835, 0.8136], ["Mg", 0.6863, 0.3403, 0.6537], ["O", 0.8536, 0.932, 0.6054], ["Mg", 0.096, 0.2673, 0.5953], ["Mg", 0.4441, 0.8396, 0.9182], ["O", 0.9257, 0.0661, 0.9108], ["O", 0.2886, 0.7944, 0.9017], ["O", 0.9609, 0.2782, 0.7312], ["Mg", 0.6963, 0.056, 0.7267], ["O", 0.1472, 0.0608, 0.7171], ["Mg", 0.9176, 0.7523, 0.5899], ["Mg", 0.0362, 0.9662, 0.6095], ["Mg", 0.9765, 0.5187, 0.5411], ["O", 0.743, 0.6842, 0.8064], ["O", 0.3613, 0.8989, 0.7313], ["Mg", 0.1485, 0.4946, 0.8228], ["Mg", 0.3878, 0.6696, 0.6837], ["Mg", 0.3421, 0.0926, 0.6086], ["O", 0.0639, 0.4459, 0.4917], ["Mg", 0.8293, 0.4444, 0.9259], ["O", 0.3068, 0.431, 0.5476], ["Mg", 0.7107, 0.6725, 0.6625], ["Mg", 0.3751, 0.7211, 0.5076], ["O", 0.3659, 0.3681, 0.9875], ["Mg", 0.2687, 0.9992, 0.8231], ["Mg", 0.7876, 0.1629, 0.9246], ["O", 0.28, 0.6935, 0.5664], ["O", 0.9769, 0.9543, 0.4871], ["Mg", 0.8865, 0.8128, 0.5071], ["O", 0.1295, 0.1989, 0.5412], ["O", 0.3204, 0.2819, 0.8883], ["O", 0.0254, 0.5996, 0.794], ["O", 0.7871, 0.3059, 0.8944], ["Mg", 0.9516, 0.6967, 0.9042], ["Mg", 0.5415, 0.033, 0.9593], ["O", 0.5024, 0.2976, 0.6356], ["O", 0.8709, 0.0339, 0.7072], ["Mg", 0.9799, 0.0178, 0.8529], ["O", 0.1801, 0.0033, 0.9529], ["O", 0.6834, 0.0055, 0.5446], ["Mg", 0.0983, 0.4598, 0.901], ["Mg", 0.5015, 0.2082, 0.4921], ["Mg", 0.7987, 0.9266, 0.6664], ["Mg", 0.845, 0.3207, 0.5915], ["Mg", 0.8134, 0.9268, 0.9152], ["Mg", 0.918, 0.2974, 0.8519], ["O", 0.1501, 0.0561, 0.868], ["O", 0.9112, 0.8887, 0.7886], ["O", 0.3682, 0.8006, 0.644], ["O", 0.3261, 0.2922, 0.4769], ["Mg", 0.7211, 0.589, 0.5795], ["O", 0.8636, 0.8536, 0.9795], ["Mg", 0.6953, 0.0214, 0.4853], ["O", 0.04, 0.5437, 0.6887], ["Mg", 0.7814, 0.795, 0.7556], ["Mg", 0.7493, 0.3214, 0.5152], ["O", 0.5186, 0.2014, 0.9531]]}, "definitions": "The barrier for holes is the channel's valence edge less the insulator's, and that for electrons is the insulator's conduction edge less the channel's. By our own rule, the glass's valence edge passes over one filled level for every 20 anions, which in oxides usually puts it 0.2 to 0.7 eV under the highest, and with nitrogen can put it further. Its conduction edge passes over up to as many empty levels that are spread over fewer than ten atoms.", "run_times": ["r²SCAN and HSE06 on the channel's crystal in our DFT code (8 atoms): 41 s on 16 vCPUs (AMD EPYC).", "melt, quench and vibrations of the glass with PET-MAD, 6 runs (132 atoms): 2,167 to 2,276 s each on 4 vCPUs (AMD EPYC).", "r²SCAN relaxation of the glass in our DFT code, 6 runs (132 atoms): 111 to 925 s each on 16 vCPUs (AMD EPYC, Intel Xeon).", "levels of the glass in our DFT code, once with HSE06 and twice with dielectric-dependent PBE0, 6 runs (132 atoms): 323 to 548 s each on 16 vCPUs (AMD EPYC).", "melt and quench of the insulator on the channel with PET-MAD, 10 runs (266 atoms): 549 to 1,612 s each on 16 vCPUs (AMD EPYC, Intel Xeon).", "r²SCAN relaxation of the stack in our DFT code, 10 runs (266 atoms): 168 to 747 s each on 16 vCPUs (AMD EPYC, Intel Xeon)."]}